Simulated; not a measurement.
{"formula": "LiLa2MoO6", "space_group": "P2_1/c", "property": "magnetic ordering temperature, exchange couplings and magnons", "method": {"name": "r²SCAN+U (U = 2.7 eV on Mo) fit to collinear orders' energies, with a classical Monte Carlo", "program": "The DFT code and UppASD 6.0.2", "known_error": "On oxides and fluorides with a U it was mostly too low, and came within a quarter of the measured ordering temperature for 7 of 9 in our first test but only 1 of 11 in a second, where it gave 0.1 to 2 times the measured one, and it was far too high for a ferromagnetic iodide."}, "notes": ["The couplings are from the energies of collinear orders, with the relaxed crystal held. 17 runs were made, in cells of up to 40 atoms. The k-meshes have 16 to 36 points.", "The Curie–Weiss temperature is much rougher than an ordering temperature, and can have the wrong sign where couplings compete.", "A coupling's neighbours are the number of such pairs that an atom of its first site has, on average.", "With the same couplings, quantum spins S would have mean-field and Curie–Weiss temperatures (S + 1)/S times as large as these classical ones.", "With a U the couplings and magnons may still be too strong. Classical spins order too low, which can hide that in the temperature.", "The remaining notes are on the crystal's structure and ground state.", "The gap in r²SCAN+U may be too narrow, but a U on Mo or W can also open a gap in a crystal that is really a metal.", "r²SCAN+U can choose the wrong magnetic order, or give one to a crystal that really has none.", "A U can give moments to a compound with one d electron that really has none, as it does the metal SrVO₃, and VO₂, whose ions really pair."], "caution": "Some of these results are doubtful; see the notes after them.", "values": {"curie_temperature_K": 8.8, "mean_field_temperature_K": 12, "curie_weiss_temperature_K": 12, "model_keeps_the_order": true, "magnon_bandwidth_meV": 9.9, "spin_wave_stiffness_meV_Å2": 29, "exchange_stiffness_pJ_per_m": 0.09, "mean_spins_with_what_they_induce_μB": {"Mo": 1.0}, "chief_couplings": [{"pair": "Mo–Mo", "distance_Å": 5.59, "neighbours": 2, "J_meV": 0.3}, {"pair": "Mo–Mo", "distance_Å": 5.59, "neighbours": 4, "J_meV": 0.1}, {"pair": "Mo–Mo", "distance_Å": 5.67, "neighbours": 4, "J_meV": 0.47}, {"pair": "Mo–Mo", "distance_Å": 5.67, "neighbours": 2, "J_meV": 0.07}]}, "measured": ["The measured Weiss temperature is −45 K, from the Curie regime above about 150 K, from the magnetic susceptibility (quoted by Chen et al., arXiv:1009.5115, 2010).", "A measured Weiss temperature is the intercept of a fit, and depends on the range that is fitted and on the crystal field as well as on the exchange.", "Measured: Curie-Weiss temperature -45 K (from the Curie regime above about 150 K, from the magnetic susceptibility)."], "structure": {"cell": {"a": 5.585, "b": 5.666, "c": 9.655, "beta": 124.3}, "sites": [["Li", "2a", 0, 0, 0], ["La", "4e", 0.2359, 0.0512, 0.7445], ["Mo", "2d", 0.5, 0, 0.5], ["O", "4e", 0.1636, 0.1939, 0.4541], ["O", "4e", 0.269, 0.7228, 0.4537], ["O", "4e", 0.3444, 0.0242, 0.2562]], "relaxed_in": "r²SCAN+U (U = 2.7 eV on Mo)", "starting_structure": "a measured one from the Crystallography Open Database"}, "ground_state": {"method": "r²SCAN+U", "program": "dft", "energy_above_hull_meV_per_atom": 0, "magnetic_order": "ferromagnetic"}, "notes_on_the_results": {"notes": ["They are fitted to E = −Σ J e·e over pairs of unit vectors, so a positive J favours parallel spins. There are 6 couplings, out to 8.0 Å, which take in those of longer bonds. Of the couplings, 2 are too small to tell from none, and taken as none. The fit misses the energies by 0.03 meV per spin, where those energies span 2.5 meV per spin. So large a misfit could hide weak couplings that matter, so the results are rough.", "All of one atom's couplings add up to: Mo +3.00 meV.", "In the model this order is stable against every small turn, so no spiral, canting or other order lies lower.", "The magnons are from linear spin-wave theory without anisotropy. Their stiffness is the geometric mean of three principal values that run from 19 to 53 meV Å²."]}, "run_times": {"this_property": ["r²SCAN+U single point, 16 runs (spin-polarised): from 12 s to 26 s (both of those: 40 atoms, 16 k-points) on 16 vCPUs (AMD EPYC), summing to 5.1 min.", "r²SCAN+U single point (20 atoms, 36 k-points, spin-polarised): 18 s on 4 vCPUs (AMD EPYC).", "UppASD, classical Heisenberg Monte Carlo temperature scan with the model's ground state and spin waves (2 spins and 12 couplings per cell, supercells of some thousands of spins): 16 s on 16 vCPUs (Intel Xeon).", "Together these used 87 vCPU-minutes."]}}